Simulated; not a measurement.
{"formula": "NpOCl3", "space_group": "P4_2/mnm", "property": "electric field gradients and quadrupole couplings", "method": {"name": "r²SCAN+rVV10", "program": "dft", "known_error": "In our tests on 74 crystals, none a known magnet or with a U, 83 quadrupole couplings lay typically 10% from the measured ones, but small ones can be far off, and in four salts with nearly degenerate d orbitals Fe's Mössbauer splittings were mostly 1.6 to 3 times too large."}, "notes": ["The gradients are for atoms at rest. Vzz is the tensor's principal value of largest size. A coupling is the size of eQVzz/h, for the isotope's tabulated quadrupole moment Q (Stone, IAEA, INDC(NDS)-0833, 2021). A site's number counts its element's sites in the structure's order.", "Spin–orbit coupling is left out, which can move the gradients at and beside Np. In our tests it moved some heavy elements' by next to nothing, and Bi's in Bi₂Se₃ by over half.", "The gradients are those of the magnetic state, whose order, uneven filling of the orbitals or slight distortion can give a site a gradient or an asymmetry that the structure's symmetry forbids. Where it makes a site's atoms differ, the largest is given. An NQR line leaves out the hyperfine field of that order, which would split it.", "The remaining notes are on the crystal's structure and ground state.", "A partly filled 5f shell has several states in r²SCAN, and a calculation can end in one that is up to 0.1 eV per atom above the lowest, with another gap and another ranking of the magnetic orders.", "The ground state's moments on neptunium are the spins alone, without the orbital moments that spin–orbit coupling brings. The real moments on neptunium, and their order, may be quite different, or they may vanish.", "r²SCAN puts the filled 5f levels of neptunium too high and the empty ones too low, so the real gap may be much wider than r²SCAN's, as it was by 1.5 to 2 eV in our tests of three dioxides.", "With spin–orbit coupling a gap in r²SCAN+rVV10 is usually too narrow, so it needn't be nearer the real one than the gap without.", "r²SCAN+rVV10 can choose the wrong magnetic order, or give one to a crystal that really has none."], "caution": "Some of these results are doubtful; see the notes after them.", "values": {"sites": {"Np": {"Vzz_1e21_V_per_m2": null}, "O": {"Vzz_1e21_V_per_m2": 4.23, "asymmetry": 0.05, "isotope": "17O", "quadrupole_coupling_size_MHz": 2.62, "highest_NQR_line_MHz": 0.785}, "Cl1": {"Vzz_1e21_V_per_m2": -6.88, "asymmetry": 0.61, "Vzz_axis": "at 86° to its shortest bond (to Np)", "isotope": "35Cl", "quadrupole_coupling_size_MHz": 13.6, "highest_NQR_line_MHz": 7.21}, "Cl2": {"Vzz_1e21_V_per_m2": 4.78, "asymmetry": 0.81, "Vzz_axis": "towards a neighbouring Np", "isotope": "35Cl", "quadrupole_coupling_size_MHz": 9.45, "highest_NQR_line_MHz": 5.22}}}, "structure": {"cell": {"a": 11.213, "c": 4.061}, "sites": [["Np", "4f", 0.1322, 0.1322, 0], ["O", "4g", 0.3722, 0.6278, 0], ["Cl", "4g", 0.1081, 0.8919, 0], ["Cl", "8i", 0.1177, 0.3522, 0]], "relaxed_in": "r²SCAN+rVV10", "starting_structure": "a guess, made by putting other elements into another crystal's structure, and relaxing or resizing it with learned potentials"}, "ground_state": {"method": "r²SCAN+rVV10", "program": "dft", "energy_above_hull_meV_per_atom": 65, "magnetic_order": "antiferromagnetic"}, "notes_on_the_results": {"notes": ["In 10²¹ V/m², Vzz comes out as −19.1 (asymmetry 0.27) at Np. That isn't given as a value, since the f shell may be partly filled, and this calculation can't be relied on for which of its orbitals are filled.", "By Löwdin's projections, Cl1's p orbital along the axis of Vzz holds 1.85 electrons, and the two across it 1.71 each on average; Cl2's p orbital along the axis of Vzz holds 1.66 electrons, and the two across it 1.79 each on average. These counts move charge from anions to cations, so they compare only between sites with like neighbours, and to about 0.03 electron. In our tests an imbalance of under 0.2 electron followed the gradient poorly.", "Where the asymmetry is near 1, Vzz's sign and axis say little.", "The remaining notes are on the crystal's structure and ground state.", "In its magnetic order, a distortion shifts atoms by up to 0.04 Å, which is averaged out in the structure that is given.", "The ground state's band edges weren't searched for again with spin–orbit coupling, so its gap with that may be too wide."]}, "run_times": {"this_property": ["r²SCAN+rVV10 single point with electric field gradients (40 atoms, 54 k-points, spin-polarised): 2.2 min on 16 vCPUs (AMD EPYC).", "r²SCAN+rVV10 single point (40 atoms, 54 k-points, spin-polarised): 2.1 min on 16 vCPUs (AMD EPYC).", "Together these used 70 vCPU-minutes."]}}